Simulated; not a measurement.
{"formula": "SrSiO3", "space_group": "C2/c", "property": "relaxed structure and ground state", "method": {"name": "optB86b-vdW", "program": "VASP 6.6.1", "in_general": "The crystal is relaxed with density functional theory in VASP, a plane-wave PAW code, using optB86b-vdW, a nonlocal van der Waals functional, with spin. DFT starts from a learned potential's guess (PET-MAD or PET-OMat) where that lies near the starting structure, and from the starting structure too where the guess goes far. A few collinear magnetic orders are tried wherever a moment survives, and the relaxation keeps the starting symmetry unless such an order lowers it. All this is at 0 K, for perfectly ordered crystals, without zero-point energy, spin–orbit coupling or a Hubbard U. VASP gives the energies, forces and stresses, and our own optimiser moves the atoms and the cell, with the stress corrected for the finite cutoff."}, "values": {"volume_Å3_per_atom": 14.93, "density_g_per_cm3": 3.64, "formation_energy_eV_per_atom": -3.167, "band_gap_eV": 4.65, "least_direct_gap_eV": 4.7, "magnetic_order": "none"}, "structure": {"cell": {"a": 12.333, "b": 7.144, "c": 10.933, "beta": 111.52}, "sites": [["Sr", "4c", 0.25, 0.25, 0], ["Sr", "8f", 0.0863, 0.2419, 0.4991], ["Si", "4e", 0, 0.8337, 0.25], ["Si", "8f", 0.1249, 0.4571, 0.2463], ["O", "4e", 0, 0.366, 0.25], ["O", "8f", 0.0475, 0.0639, 0.8903], ["O", "8f", 0.1081, 0.309, 0.7484], ["O", "8f", 0.127, 0.4077, 0.1037], ["O", "8f", 0.2236, 0.405, 0.3854]], "relaxed_in": "optB86b-vdW", "starting_structure": "a measured one from the Crystallography Open Database", "before_relaxation": {"space_group": "C2/c", "cell": {"a": 12.333, "b": 7.146, "c": 10.885, "beta": 111.57}, "sites": [["Sr", "4c", 0.25, 0.25, 0], ["Sr", "8f", 0.0873, 0.2396, 0.4992], ["Si", "4e", 0, 0.8319, 0.25], ["Si", "8f", 0.1241, 0.4574, 0.246], ["O", "4e", 0, 0.369, 0.25], ["O", "8f", 0.0468, 0.0658, 0.8888], ["O", "8f", 0.1072, 0.3097, 0.7495], ["O", "8f", 0.1272, 0.4067, 0.1045], ["O", "8f", 0.222, 0.4059, 0.3832]]}}, "measured": ["Measured at 293 K: a = 12.333 Å, b = 7.146 Å, c = 10.885 Å and β = 111.57° (Nishi, Acta Crystallographica C, 1997; COD 2006166). The relaxed volume is 0.5% larger. In the measured cell, the relaxed fractional coordinates put every atom within 0.03 Å of its measured place."], "notes_on_the_results": {"notes": ["Relaxed SrSiO₃: space group C2/c, 30 atoms in the primitive cell, 14.93 Å³ per atom, 3.64 g/cm³", "Neighbours: Sr1 and Sr2 have 8 O at 2.45 to 2.73 Å. Si1 and Si2 have 4 O at 1.60 to 1.69 Å [SiO₄ tetrahedron, angles 105 to 126°]. O1 and O3 have 2 Si at 1.68 to 1.69 Å (135° apart) and 2 Sr at 2.68 to 2.70 Å. O2, O4 and O5 have 1 Si at 1.60 to 1.61 Å and 3 Sr at 2.45 to 2.73 Å. The shortest Si–Si distance is 3.11 Å and Sr–Si 3.33 Å.", "Formation energy: −3.167 eV per atom, from fcc Sr (space group Fm-3m), Si (space group Fd-3m) and O₂ molecules.", "Magnetism: no moments survive from a start with parallel spins.", "Band gap (optB86b-vdW): 4.65 eV, indirect, from a point near k = (0.09, 0, 0.29) to Γ. At their nearest, the two edges' k-points lie 0.20 Å⁻¹ apart. The least direct gap is 4.70 eV, at Γ. Here k is in the reciprocal axes of the conventional cell."]}, "run_times": {"this_calculation": ["VASP, optB86b-vdW single point, 2 runs (30 atoms): 2.2 min (15 k-points, spin-polarised, light settings) and 3.6 min (48 k-points) on 32 vCPUs.", "The learned potential PET-OMat, finite-difference Hessian to precondition DFT's relaxation (30 atoms): 11 s on 4 vCPUs (AMD EPYC).", "VASP, optB86b-vdW relaxation (30 atoms, 15 k-points, 5 steps): 4.5 min on 32 vCPUs (AMD EPYC).", "VASP, optB86b-vdW single point with band energies (30 atoms, 24 k-points, bands at 79 k-points): 14 min on 32 vCPUs (AMD EPYC).", "Together these used 13 vCPU-hours."]}}